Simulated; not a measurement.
{"formula": "ErGa2", "space_group": "P6/mmm", "property": "Bader charges", "method": {"name": "r²SCAN, with Bader's analysis of the density", "program": "our DFT code", "known_error": "In our tests on ten compounds of lanthanides with 4f in the core, our DFT code's charge on the lanthanide was 0.03 to 0.08 e higher than VASP's, and no other element's differed by more."}, "notes": ["A Bader charge is not an oxidation state: in a salt it's usually smaller, and in an alloy it also counts how the atoms share the space.", "Our own script averages the atoms' charges, and gives any maximum of the density on a bond between two like atoms of a non-metal or metalloid to those atoms.", "Electrons between the atoms, as in an electride, count as an atom's unless the density has a maximum there.", "The remaining notes are on the crystal's structure and ground state.", "Er is calculated as trivalent, with its 4f electrons held in the core, so their moment and levels are left out. Its PAW file is pslibrary's, regenerated with an added f projector that was set by agreement with VASP."], "caution": "The crystal's structure or ground state is in some doubt; see the notes after the results.", "values": {"mean_charges_e": {"Er": 1.57, "Ga": -0.78}, "mean_basin_volumes_Å3": {"Er": 17.2, "Ga": 21.6}}, "structure": {"cell": {"a": 4.152, "c": 4.053}, "sites": [["Er", "1a", 0, 0, 0], ["Ga", "2d", "1/3", "2/3", 0.5]], "relaxed_in": "r²SCAN", "starting_structure": "a measured one from the Crystallography Open Database"}, "ground_state": {"method": "r²SCAN", "program": "our DFT code", "energy_above_hull_meV_per_atom": 0, "magnetic_order_without_4f_moments": "none"}, "notes_on_the_results": {"notes": ["The remaining notes are on the crystal's structure and ground state.", "Learned potentials relaxed some other structures of this formula and put them higher, and DFT didn't calculate them, so one may still be lower."]}, "run_times": {"this_property": ["Our DFT code, r²SCAN single point with Bader charges (3 atoms, 16×16×16 k-mesh): 12 s on 4 vCPUs (AMD EPYC)."]}}